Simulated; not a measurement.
{"formula": "Ba3LaRh2O9", "space_group": "P-3m1", "property": "electric field gradients and quadrupole couplings", "method": {"name": "r²SCAN", "program": "dft", "known_error": "In our tests on 74 crystals, none a known magnet or with a U, 83 quadrupole couplings lay typically 10% from the measured ones, but small ones can be far off, and in four salts with nearly degenerate d orbitals Fe's Mössbauer splittings were mostly 1.6 to 3 times too large."}, "notes": ["The gradients are for atoms at rest. Vzz is the tensor's principal value of largest size. A coupling is the size of eQVzz/h, for the isotope's tabulated quadrupole moment Q (Stone, IAEA, INDC(NDS)-0833, 2021). A site's number counts its element's sites in the structure's order.", "The gradients are those of the magnetic state, whose order, uneven filling of the orbitals or slight distortion can give a site a gradient or an asymmetry that the structure's symmetry forbids. Where it makes a site's atoms differ, the largest is given. An NQR line leaves out the hyperfine field of that order, which would split it.", "The remaining notes are on the crystal's structure and ground state.", "Without a U, r²SCAN can turn an insulating oxide or halide with moments into a metal.", "r²SCAN can give a metal moments that are too large, or that the real one lacks, and can choose the wrong order."], "caution": "Some of these results are doubtful; see the notes after them.", "structure": {"cell": {"a": 5.872, "c": 7.363}, "sites": [["Ba", "1a", 0, 0, 0], ["Ba", "2d", "1/3", "2/3", 0.31], ["La", "1b", 0, 0, 0.5], ["Rh", "2d", "1/3", "2/3", 0.8473], ["O", "3e", 0.5, 0, 0], ["O", "6i", 0.1801, 0.8199, 0.6921]], "relaxed_in": "r²SCAN", "starting_structure": "a calculated one from the Alexandria database"}, "values": {"sites": {"Ba1": {"Vzz_1e21_V_per_m2": 1.1, "asymmetry": 0.0, "isotope": "137Ba", "quadrupole_coupling_size_MHz": 6.28, "highest_NQR_line_MHz": 3.14}, "Ba2": {"Vzz_1e21_V_per_m2": 2.0, "asymmetry": 0.0, "isotope": "137Ba", "quadrupole_coupling_size_MHz": 11.4, "highest_NQR_line_MHz": 5.69}, "La": {"Vzz_1e21_V_per_m2": -6.73, "asymmetry": 0.0, "Vzz_axis": "along c", "isotope": "139La", "quadrupole_coupling_size_MHz": 33.5, "highest_NQR_line_MHz": 7.19}, "Rh": {"Vzz_1e21_V_per_m2": -1.51, "asymmetry": 0.0}, "O1": {"Vzz_1e21_V_per_m2": 10.3, "asymmetry": 0.04, "isotope": "17O", "quadrupole_coupling_size_MHz": 6.36, "highest_NQR_line_MHz": 1.91}, "O2": {"Vzz_1e21_V_per_m2": 9.76, "asymmetry": 0.03, "isotope": "17O", "quadrupole_coupling_size_MHz": 6.04, "highest_NQR_line_MHz": 1.81}}}, "ground_state": {"method": "r²SCAN", "program": "dft", "energy_above_hull_meV_per_atom": 8, "magnetic_order": "ferromagnetic"}, "notes_on_the_results": {"notes": ["At Ba1, Ba2, Rh, O1 and O2, a coarser mesh of k-points may change the gradient by up to a quarter, or by 0.04 × 10²¹ V/m² where it is small.", "The remaining notes are on the crystal's structure and ground state.", "The Rh ions lie on a symmetry axis and, by a rough count from the net moment, may have their d level partly filled. Uniform strains that split it led to no clearly lower state, but no run started from a Jahn–Teller distortion that alternates from ion to ion. So r²SCAN could have missed a gap that needs such a distortion, or an order of the orbitals or charges.", "The ground state leaves out spin–orbit coupling, which is strong on Rh, and can change or remove the moments, and with them the order and any gap."]}, "run_times": {"this_property": ["r²SCAN single point with electric field gradients, 2 runs (15 atoms, spin-polarised): 26 s (525 k-points) and 54 s (972 k-points) on 16 vCPUs (AMD EPYC)."]}}